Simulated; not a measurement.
{"material": "MgB₂ on 6H-SiC(000-1)", "family": "contacts to silicon carbide", "design": {"semiconductor": "6H-SiC", "face": "(000-1)", "contact": "MgB2"}, "name": "MgB₂ on 6H-SiC(000-1)", "semiconductor": "6H-SiC", "semiconductor_face": "(000-1)", "contact": "MgB2", "contact_structure": "relaxed from COD 1000026", "contact_space_group": "P6/mmm", "spin": "none, so any magnetic order is left out", "terminating_element": null, "segregated_element": null, "method": "Periodic cells of alternating semiconductor and contact, each with two interfaces and its own orientation of the contact, which takes the strain. The learned potential PET-MAD chose each cell's endings and arrangement. Our DFT code then relaxed all but the semiconductor's middle in r²SCAN (PAW, 480 eV). A barrier joins r²SCAN's Fermi level to the bulk's HSE06 band edges through the electrostatic potential in that middle, with spin–orbit coupling in the valence edge. It is the named face's, and the interface energy is the mean of that face's and the opposite one's. The interface energy is against the bulk semiconductor and the strained contact, whose strain energy is the learned potential's, at the chemical potentials given, which are in the middle of any range that is left free, and against the pure element for any added atoms. That with no reservoir has each cell at the potentials that favour it least, of those that the two crystals allow. A relaxation has settled once its forces are under 0.12 eV/Å and the next step promises under 0.03 eV, or once they are under 0.35 eV/Å and two steps have gained under 0.03 eV.", "check_against_measurements": {"summary": "This method failed its comparison with measurements on such contacts. Against 8 published barriers of cleanly laid or reacted contacts on bare 6H-SiC, it was 0.39 eV off (root mean square), and 0.18 eV too high on average. Seven more, on oxygen-covered 3C-SiC, were 0.71 eV too low. Over all 15, the difference between two contacts was 0.51 eV off, which is worse than the 0.41 eV of predicting none, and had the right sign in only 12 of 23 pairs that differ by 0.2 eV or more. Most compounds, and interface energies, are unchecked. The calculated gaps are 0.11 to 0.14 eV under the measured ones in Hara's thesis (Kyoto University). So these values are this method's, and aren't known to be a real contact's.", "properties": {}}, "notes": ["with one cell, the barrier is that of the arrangement found, and another search could give a different one", "on this polar face the barrier is rough, as the potential's slope in the semiconductor's middle is followed in a straight line to the face", "every interface is clean and at 0 K; the search lets the outer 3 to 4 Å of each crystal mix, which for a reactive metal can take up most or all of the contact, as that may be only 11 Å thick", "the search is short and can miss the lowest arrangement, and the barriers have no image lowering or band bending", "the k-mesh is shifted to leave out the zone's centre, so states at a band's very edge aren't sampled; a negative barrier means that the Fermi level lies in the band, and its size is rough", "VASP supplied the band edges' small steps from the k-mesh to the true extrema, and the spin–orbit shift", "the search could add or remove outer atoms, so the element that meets the contact needn't be the one that usually ends this face"], "electron_barrier_eV": 1.54, "hole_barrier_eV": 1.37, "hse06_band_gap_eV": 2.91, "interface_energy_J_per_m2": 0.96, "interface_energy_with_no_reservoir_J_per_m2": 0.96, "values_are": "means over the cells", "cells_without_a_result": 0, "barrier_standard_error_eV": 0.27, "barrier_standard_error_is": "from the 0.27 eV by which such a contact's cells usually scatter", "chemical_potentials_against_the_elements_eV": {"Si": -0.36, "C": -0.36, "Mg": -0.27, "B": -0.14}, "cells": [{"contact_face": "(0001)", "contact_strains_percent": [0.2, 0.2], "area_angstrom2": 24.6, "formula": "C27B24Mg12Si27", "electron_barrier_eV": 1.54, "hole_barrier_eV": 1.37, "interface_energy_J_per_m2": 0.96, "rough_electron_barrier_at_the_opposite_face_eV": 1.68, "k_mesh": [6, 6, 1], "largest_force_eV_per_angstrom": 0.106, "relaxation_settled": true, "thickest_mixed_layer_angstrom": 0.0, "contact_atoms": 36, "contact_atoms_over_3.6_angstrom_from_the_semiconductors": 24, "structure_from_the_learned_potential": {"lattice_angstrom": [[4.615, 2.664, 0.0], [-4.615, 2.664, 0.0], [-1.523, 0.879, 36.612]], "species": ["Mg", "Mg", "Mg", "B", "B", "B", "B", "B", "B", "Si", "Si", "Si", "C", "C", "C", "Si", "Si", "Si", "C", "C", "C", "Si", "Si", "Si", "C", "C", "C", "Si", "Si", "Si", "C", "C", "C", "Si", "Si", "Si", "C", "C", "C", "Si", "Si", "Si", "C", "C", "C", "Si", "Si", "Si", "C", "C", "C", "Si", "Si", "Si", "C", "C", "C", "Si", "Si", "Si", "C", "C", "C", "Mg", "Mg", "Mg", "B", "B", "B", "B", "B", "B", "Mg", "Mg", "Mg", "B", "B", "B", "B", "B", "B", "Mg", "Mg", "Mg", "B", "B", "B", "B", "B", "B"], "cartesian_positions_angstrom": [[1.528, 0.891, -14.155], [-0.01, 3.555, -14.155], [-1.549, 0.891, -14.155], [3.068, 1.777, -12.475], [-3.086, 1.777, -12.475], [-0.009, 1.777, -12.475], [1.529, 2.665, -12.477], [-1.547, 2.665, -12.477], [-0.009, 0.001, -12.477], [3.077, 1.78, -10.413], [1.538, 4.444, -10.413], [-0.0, 1.78, -10.413], [-3.076, 3.556, -9.764], [0.0, 3.556, -9.762], [3.077, 3.556, -9.762], [-3.076, 3.555, -7.884], [0.001, 3.555, -7.883], [3.077, 3.555, -7.883], [-1.538, 2.667, -7.244], [1.539, 2.666, -7.244], [0.001, 5.331, -7.244], [-1.538, 2.665, -5.356], [0.001, 0.001, -5.356], [1.539, 2.666, -5.356], [1.539, 0.889, -4.716], [-1.538, 0.889, -4.716], [0.0, 3.553, -4.716], [1.538, 0.888, -2.831], [-1.538, 0.888, -2.831], [0.0, 3.553, -2.831], [0.0, 1.776, -2.204], [1.538, 4.441, -2.204], [-1.538, 4.441, -2.204], [0.0, 1.776, -0.317], [1.538, 4.441, -0.317], [-1.538, 4.441, -0.317], [-1.538, 2.664, 0.307], [0.0, 0.0, 0.307], [1.538, 2.664, 0.307], [-1.538, 2.664, 2.2], [0.0, 0.0, 2.2], [1.538, 2.664, 2.2], [0.0, 1.776, 2.831], [1.538, 4.441, 2.831], [-1.538, 4.441, 2.831], [0.0, 1.774, 4.72], [1.539, 4.439, 4.72], [-1.538, 4.438, 4.72], [1.538, 0.886, 5.35], [-1.538, 0.885, 5.35], [0.001, 3.551, 5.35], [-1.538, 0.884, 7.237], [-0.001, 3.549, 7.237], [1.538, 0.885, 7.237], [-1.539, 2.66, 7.862], [1.538, 2.661, 7.862], [-4.615, 2.66, 7.862], [-1.537, 2.662, 9.756], [1.54, 2.662, 9.755], [-4.614, 2.662, 9.755], [1.539, 0.885, 10.42], [-1.537, 0.885, 10.42], [0.001, 3.55, 10.42], [-3.073, 1.776, 12.077], [3.08, 1.776, 12.077], [0.003, 1.776, 12.077], [-1.535, 2.664, 13.794], [1.541, 2.664, 13.794], [0.003, -0.0, 13.794], [0.003, 3.553, 13.82], [-1.536, 0.889, 13.82], [1.541, 0.889, 13.82], [0.003, 1.776, 15.535], [-3.074, 1.776, 15.535], [3.079, 1.776, 15.535], [0.004, -0.003, 17.262], [1.543, 2.661, 17.262], [-1.534, 2.661, 17.262], [-1.535, 0.885, 17.251], [0.004, 3.55, 17.251], [1.542, 0.885, 17.251], [0.004, 1.773, 18.992], [-3.073, 1.773, 18.992], [3.08, 1.773, 18.992], [0.005, -0.007, 20.708], [1.544, 2.657, 20.708], [-1.533, 2.657, 20.708], [-1.534, 0.882, 20.72], [0.004, 3.546, 20.72], [1.543, 0.882, 20.72]]}, "structure_relaxed_in_r2scan": {"lattice_angstrom": [[4.615, 2.664, 0.0], [-4.615, 2.664, 0.0], [-1.534, 0.883, 36.786]], "species": ["Mg", "Mg", "Mg", "B", "B", "B", "B", "B", "B", "Si", "Si", "Si", "C", "C", "C", "Si", "Si", "Si", "C", "C", "C", "Si", "Si", "Si", "C", "C", "C", "Si", "Si", "Si", "C", "C", "C", "Si", "Si", "Si", "C", "C", "C", "Si", "Si", "Si", "C", "C", "C", "Si", "Si", "Si", "C", "C", "C", "Si", "Si", "Si", "C", "C", "C", "Si", "Si", "Si", "C", "C", "C", "Mg", "Mg", "Mg", "B", "B", "B", "B", "B", "B", "Mg", "Mg", "Mg", "B", "B", "B", "B", "B", "B", "Mg", "Mg", "Mg", "B", "B", "B", "B", "B", "B"], "cartesian_positions_angstrom": [[1.536, 0.901, -14.212], [-0.002, 3.565, -14.212], [-1.54, 0.901, -14.212], [3.075, 1.775, -12.468], [-3.078, 1.775, -12.468], [-0.002, 1.775, -12.468], [1.536, 2.681, -12.509], [-1.54, 2.681, -12.509], [-0.002, 0.017, -12.509], [3.076, 1.775, -10.395], [1.537, 4.44, -10.395], [-0.001, 1.775, -10.395], [-3.078, 3.551, -9.756], [-0.001, 3.551, -9.757], [3.076, 3.551, -9.757], [-3.078, 3.551, -7.869], [-0.001, 3.551, -7.869], [3.076, 3.551, -7.869], [-1.539, 2.663, -7.245], [1.538, 2.663, -7.245], [-0.001, 5.328, -7.245], [-1.539, 2.663, -5.35], [-0.001, -0.001, -5.35], [1.538, 2.664, -5.35], [1.538, 0.887, -4.719], [-1.539, 0.887, -4.719], [-0.001, 3.552, -4.719], [1.538, 0.888, -2.831], [-1.538, 0.888, -2.831], [0.0, 3.553, -2.831], [0.0, 1.776, -2.204], [1.538, 4.441, -2.204], [-1.538, 4.441, -2.204], [0.0, 1.776, -0.317], [1.538, 4.441, -0.317], [-1.538, 4.441, -0.317], [-1.538, 2.664, 0.307], [0.0, 0.0, 0.307], [1.538, 2.664, 0.307], [-1.538, 2.664, 2.2], [0.0, 0.0, 2.2], [1.538, 2.664, 2.2], [0.0, 1.776, 2.831], [1.538, 4.441, 2.831], [-1.538, 4.441, 2.831], [0.0, 1.775, 4.716], [1.538, 4.44, 4.716], [-1.538, 4.44, 4.716], [1.538, 0.887, 5.344], [-1.538, 0.887, 5.344], [0.0, 3.552, 5.344], [-1.538, 0.886, 7.23], [0.0, 3.55, 7.23], [1.539, 0.886, 7.23], [-1.538, 2.662, 7.854], [1.539, 2.662, 7.853], [-4.614, 2.662, 7.854], [-1.537, 2.662, 9.744], [1.539, 2.662, 9.744], [-4.614, 2.662, 9.744], [1.539, 0.885, 10.419], [-1.538, 0.885, 10.419], [0.001, 3.55, 10.419], [-3.075, 1.772, 12.036], [3.078, 1.772, 12.036], [0.002, 1.772, 12.036], [-1.537, 2.663, 13.786], [1.54, 2.663, 13.786], [0.002, -0.002, 13.786], [0.002, 3.542, 13.807], [-1.536, 0.878, 13.807], [1.54, 0.878, 13.807], [0.002, 1.773, 15.565], [-3.075, 1.773, 15.565], [3.079, 1.773, 15.565], [0.002, -0.0, 17.334], [1.54, 2.664, 17.334], [-1.536, 2.664, 17.334], [-1.536, 0.89, 17.303], [0.002, 3.555, 17.303], [1.54, 0.89, 17.303], [0.002, 1.783, 19.073], [-3.074, 1.783, 19.073], [3.079, 1.783, 19.073], [0.002, 0.02, 20.812], [1.541, 2.685, 20.812], [-1.536, 2.685, 20.812], [-1.536, 0.892, 20.853], [0.002, 3.557, 20.853], [1.541, 0.892, 20.853]]}}], "run_times": ["structure search with the learned potential PET-MAD, 2 runs (90 to 217 atoms): 582 to 1,123 s each on 16 vCPUs (AMD EPYC).", "r²SCAN relaxation in our DFT code (90 atoms): 183 s on 16 vCPUs (Intel Xeon).", "r²SCAN single point in our DFT code (90 atoms): 92 s on 16 vCPUs (AMD EPYC)."]}